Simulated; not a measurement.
{"formula": "Ba3Ag2In3", "space_group": "C2/m", "property": "orbital make-up of the electronic states", "method": {"name": "r²SCAN, with Löwdin's projections of the states", "program": "our DFT code", "known_error": "In our tests on 61 crystals, our DFT code and VASP agreed within 0.05 eV on a centre and 1 point on a share nine times in ten, but another choice of orbitals often changes a share by 10 to 60% of itself, and typically moves a centre by 0.1 eV, or by 0.3 for an early metal's d and 0.7 for a metal's p."}, "notes": ["Our DFT code projects the states on free atoms' orbitals, made orthogonal by Löwdin's method, and our own script averages over energy, so counts and shares are approximate.", "A shell's centre is the mean energy of the middle 80% of its filled states, over all its element's atoms, and its marks are the means around their 10% and 90% points. Its count includes its share of the bonds, so a formally empty shell has one too.", "Energies are from the Fermi level, and states are counted down to −12 eV, or −17 for Ba 5p, In 5s and In 5p. A shell may have gaps between its marks, so its centre is a mean and needn't be a level. Weight in a distant band can pull a mark far out, and the centre too.", "Densities of states are of both spins, and are converged to about 5%, except beside narrow peaks and in dips. Those at the Fermi level are averaged over about 0.1 eV, so beside a steep edge they take in its tail.", "The rest of the states lies in shells that aren't named, such as most elements' outer s, or in no orbital, as between the atoms. Most metals' empty p shells aren't projected on, so their neighbours' counts and shares take in part of that weight.", "The empty d shell of Ba is projected on for the shares, and not for the counts.", "The d shell of Ba is wide enough to take in part of the neighbours' states, so its weight at the Fermi level can be too high.", "These states are calculated without spin–orbit coupling, which would split Ba 5p and In 5p."], "values": {"filled_shells": {"Ba 5p": {"electrons_per_atom": 6.0, "centre_eV": -14.18, "lower_mark_eV": -14.5, "upper_mark_eV": -14.0}, "Ag 4d": {"electrons_per_atom": 9.8, "centre_eV": -5.1, "lower_mark_eV": -5.9, "upper_mark_eV": -4.5}, "In 5s": {"electrons_per_atom": 1.6, "centre_eV": -5.15, "lower_mark_eV": -6.7, "upper_mark_eV": -2.4}, "In 5p": {"electrons_per_atom": 2.7, "centre_eV": -1.34, "lower_mark_eV": -5.1, "upper_mark_eV": -0.3}}, "states_at_the_fermi_level_per_eV_per_atom": 0.65, "mean_states_per_eV_per_atom_in_ranges_from_the_fermi_level": {"−1.5 to 0 eV": 0.61, "−0.3 to 0 eV": 0.56, "0 to 0.3 eV": 0.66, "0 to 1.5 eV": 0.7}, "shares_at_the_fermi_level_percent": {"In 5p": 51, "Ba 5d": 33, "In 5s": 3, "Ag 4d": 2, "the rest": 11}, "states_at_the_fermi_level_per_eV_per_atom_of_its_element": {"Ba 5d": 0.58, "Ag 4d": 0.062, "In 5s": 0.048, "In 5p": 0.88}}, "structure": {"cell": {"a": 19.343, "b": 4.723, "c": 6.052, "beta": 101.37}, "sites": [["Ba", "2a", 0, 0, 0], ["Ba", "4i", 0.1518, 0, 0.5699], ["Ag", "4i", 0.2252, 0, 0.0995], ["In", "2d", 0, 0.5, 0.5], ["In", "4i", 0.355, 0, 0.9224]], "relaxed_in": "r²SCAN", "starting_structure": "a calculated one from the Alexandria database"}, "ground_state": {"method": "r²SCAN", "program": "our DFT code", "energy_above_hull_meV_per_atom": 78, "magnetic_order": "none"}, "notes_on_the_results": {"notes": ["Within 1.5 eV of the Fermi level the density of states, per eV and atom and averaged over about 0.1 eV, is highest (0.96) at +1.30 eV. Within 1.5 eV of the Fermi level it is lowest (0.21) at the lower end of that range."]}, "run_times": {"this_property": ["Our DFT code, r²SCAN single point with density of states, 2 runs (8 atoms, 384 k-points, 2,156-point k-mesh for the density of states): 74 to 95 s each on 16 vCPUs (Intel Xeon).", "Of these, the runs added for the analysis of the shells (methods run: r²SCAN) used 20 vCPU-minutes.", "Of these, the runs added for the analysis of the Fermi level (methods run: r²SCAN) used 25 vCPU-minutes.", "A calculation may also rest on runs that weren't added for it."]}}